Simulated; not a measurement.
{"formula": "La2RuZn", "space_group": "Amm2", "property": "orbital make-up of the electronic states", "method": {"name": "r²SCAN, with Löwdin's projections of the states", "program": "our DFT code", "known_error": "In our tests on 61 crystals, our DFT code and VASP agreed within 0.05 eV on a centre and 1 point on a share nine times in ten, but another choice of orbitals often changes a share by 10 to 60% of itself, and typically moves a centre by 0.1 eV, or by 0.3 for an early metal's d and 0.7 for a metal's p."}, "notes": ["Our DFT code projects the states on free atoms' orbitals, made orthogonal by Löwdin's method, and our own script averages over energy, so counts and shares are approximate.", "A shell's centre is the mean energy of the middle 80% of its filled states, over all its element's atoms, and its marks are the means around their 10% and 90% points. Its count includes its share of the bonds, so a formally empty shell has one too.", "In our tests against measurement (in arXiv:1505.05245 and arXiv:2007.11150), r²SCAN put the d states of Zn and Cd 1.6 to 3.2 eV too high.", "Energies are from the Fermi level, and states are counted down to −12 eV, or −17 for La 5d and Zn 3d. A shell may have gaps between its marks, so its centre is a mean and needn't be a level. Weight in a distant band can pull a mark far out, and the centre too.", "Densities of states are of both spins, and are converged to about 5%, except beside narrow peaks and in dips. Those at the Fermi level are averaged over about 0.1 eV, so beside a steep edge they take in its tail.", "The rest of the states lies in shells that aren't named, such as most elements' outer s, or in no orbital, as between the atoms. Most metals' empty p shells aren't projected on, so their neighbours' counts and shares take in part of that weight.", "The d shell of La is wide enough to take in part of the neighbours' states, so its weight in the filled states and at the Fermi level can be too high.", "The f shell of La is empty in the free atom, so its count is mixed in from other states, and its weight in the filled states and at the Fermi level depends much on the projection."], "caution": "The crystal's structure or ground state is in some doubt; see the notes after the results.", "structure": {"cell": {"a": 4.663, "b": 4.052, "c": 10.938}, "sites": [["La", "2a", 0, 0, 0], ["La", "2b", 0.5, 0, 0.2689], ["Ru", "2a", 0, 0, 0.6756], ["Zn", "2b", 0.5, 0, 0.5628]], "relaxed_in": "r²SCAN", "starting_structure": "a calculated one from the Alexandria database"}, "values": {"filled_shells": {"La 5d": {"electrons_per_atom": 2.3, "centre_eV": -1.72, "lower_mark_eV": -4.1, "upper_mark_eV": -0.3}, "La 4f": {"electrons_per_atom": 0.2, "centre_eV": -1.35, "lower_mark_eV": -3.2, "upper_mark_eV": -0.2}, "Ru 4d": {"electrons_per_atom": 7.5, "centre_eV": -1.67, "lower_mark_eV": -2.6, "upper_mark_eV": -0.8}, "Zn 3d": {"electrons_per_atom": 9.9, "centre_eV": -7.31, "lower_mark_eV": -7.4, "upper_mark_eV": -7.2}}, "states_at_the_fermi_level_per_eV_per_atom": 0.77, "mean_states_per_eV_per_atom_in_ranges_from_the_fermi_level": {"−1.5 to 0 eV": 0.98, "−0.3 to 0 eV": 0.89, "0 to 0.3 eV": 0.84, "0 to 1.5 eV": 1.02}, "shares_at_the_fermi_level_percent": {"La 5d": 56, "Ru 4d": 15, "La 4f": 5, "the rest": 23}, "states_at_the_fermi_level_per_eV_per_atom_of_its_element": {"La 5d": 0.86, "La 4f": 0.08, "Ru 4d": 0.47, "Zn 3d": 0.013}}, "ground_state": {"method": "r²SCAN", "program": "our DFT code", "energy_above_hull_meV_per_atom": 122, "magnetic_order": "none"}, "notes_on_the_results": {"notes": ["Within 1.5 eV of the Fermi level the density of states, per eV and atom and averaged over about 0.1 eV, is highest (1.49) at −1.35 eV. It stays above half of that from −2.53 to −0.78 eV, which reaches beyond those 1.5 eV. Within 1.5 eV of the Fermi level it is lowest (0.59) at −0.65 eV.", "The remaining notes are on the crystal's structure and ground state.", "Started from a learned potential's guess instead, DFT relaxes the crystal into another form, with space group Amm2 and 25.25 Å³ per atom, which is 31 meV per atom lower.", "Another structure of this formula, one from OQMD in space group P2_1/m, lies 54 meV per atom below the crystal."]}, "run_times": {"this_property": ["Our DFT code, r²SCAN single point with density of states (4 atoms, 648 k-points, 4,046-point k-mesh for the density of states): 42 s on 16 vCPUs (Intel Xeon)."]}}